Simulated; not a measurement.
{"formula": "SrPoO3·H2O", "space_group": "P2_1/c", "property": "Bader charges", "method": {"name": "r²SCAN+rVV10, with Bader's analysis of the density", "program": "our DFT code", "known_error": "In our tests on over 100 crystals, our DFT code's and VASP's mean charges of an element differed by 0.01 e in the median, and by about 0.3 e at most, in perchlorates, where our DFT code's match a calculation with all the electrons."}, "notes": ["Sites are numbered by element in the order of the structure's list, and are given only where an element's atoms differ by 0.05 e or more.", "A Bader charge is not an oxidation state: in a salt it's usually smaller, and in an alloy it also counts how the atoms share the space.", "Our own script averages the atoms' charges, and gives any maximum of the density on a bond between two like atoms of a non-metal or metalloid to those atoms.", "The values leave out spin–orbit coupling.", "The remaining notes are on the crystal's structure and ground state.", "Nearly all the compounds of Po from which the hull is built are copies of like elements' compounds, so a missing competing phase is likelier than usual.", "Without spin–orbit coupling, the gap in r²SCAN+rVV10 of a compound of Pb, Bi or Po can be far wider than the real one, as it is in PbTe and Bi₂Te₃.", "With spin–orbit coupling a gap in r²SCAN+rVV10 is usually too narrow, so it needn't be nearer the real one than the gap without."], "structure": {"cell": {"a": 7.725, "b": 7.106, "c": 8.167, "beta": 106.39}, "sites": [["Sr", "4e", 0.0964, 0.1369, 0.3286], ["Po", "4e", 0.3065, 0.6949, 0.5045], ["O", "4e", 0.062, 0.6953, 0.9499], ["O", "4e", 0.2117, 0.0305, 0.8581], ["O", "4e", 0.2974, 0.5972, 0.7368], ["O", "4e", 0.3562, 0.0598, 0.6091], ["H", "4e", 0.2995, 0.0492, 0.7069], ["H", "4e", 0.4894, 0.0709, 0.6657]], "relaxed_in": "r²SCAN+rVV10", "starting_structure": "a guess, made by putting other elements into another crystal's structure, with its cell estimated from like compounds, by learned potentials and a fit to DFT's volumes"}, "values": {"mean_charges_e": {"Sr": 1.66, "Po": 2.24, "O": -1.29, "H": 0.63}, "charges_of_unlike_sites_e": {"O1": -1.26, "O2": -1.28, "O3": -1.28, "O4": -1.33}, "mean_basin_volumes_Å3": {"Sr": 17.1, "Po": 20.9, "O": 16.7, "H": 1.4}}, "ground_state": {"method": "r²SCAN+rVV10", "program": "our DFT code", "energy_above_hull_meV_per_atom": 6, "magnetic_order": "none"}, "run_times": {"this_property": ["Our DFT code, r²SCAN+rVV10 single point with Bader charges (32 atoms, 90 k-points): 45 s on 16 vCPUs (Intel Xeon)."]}}